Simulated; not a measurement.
{"material": "amorphous B₃₇H₃₂N₃₁ at 2.618 g/cm³", "nominal_atomic_percent": {"B": 37.0, "H": 32.0, "N": 31.0}, "how_its_cells_were_made": "Learned potentials (NEPs) cooled 6 melts of about 129 atoms (starting temperature 4000 K) at 35 K/ps, at the stated density. Of several coolings of each, the amorphous one of lowest energy was annealed by the learned potential PET-MAD. The amorphous ones were 3 from NEP89. VASP, in r²SCAN+rVV10 without spin, then relaxed each glass's atoms at 0 K. Springs hindered gas molecules from forming while it was hot. The density is an input. So fast a quench leaves far more dangling bonds than a real film has, and the composition may really crystallise or unmix.", "cell": "Number 1 of 3. One cell's values scatter about the glass's.", "atoms_in_the_cell": {"B": 47, "H": 41, "N": 40}, "structure": {"method": "A learned potential's quench, last relaxed in r²SCAN+rVV10 by our DFT code.", "cubic_cell_side_angstrom": 8.895, "positions_angstrom": {"B": [[2.05, 1.61, 5.57], [3.27, 8.35, 6.58], [5.03, 6.75, 1.29], [5.53, 8.13, 5.4], [4.13, 1.73, 0.27], [3.56, 8.2, 0.18], [7.77, 7.42, 2.01], [4.9, 4.52, 5.85], [4.4, 5.09, 3.09], [1.26, 4.13, 5.64], [3.14, 1.68, 7.52], [8.86, 5.23, 1.89], [5.98, 5.67, 5.19], [4.5, 3.31, 4.8], [5.93, 1.45, 3.86], [4.52, 1.42, 5.88], [4.29, 2.78, 2.36], [8.14, 0.16, 2.54], [7.64, 0.24, 4.29], [8.87, 6.84, 8.85], [3.71, 4.2, 7.04], [6.7, 8.74, 1.58], [7.13, 2.47, 5.59], [2.16, 0.21, 1.04], [6.72, 5.43, 3.03], [6.88, 1.04, 0.31], [0.88, 0.16, 7.25], [6.95, 5.77, 8.85], [0.1, 1.33, 4.12], [3.84, 6.35, 3.98], [2.42, 3.11, 7.27], [5.53, 7.6, 7.85], [5.9, 4.2, 1.32], [1.41, 5.04, 7.96], [4.67, 1.09, 7.64], [5.95, 7.63, 3.51], [2.99, 3.97, 0.4], [1.44, 5.67, 3.82], [6.42, 3.09, 8.12], [1.59, 4.33, 1.84], [1.22, 6.73, 5.99], [7.69, 7.08, 6.67], [4.3, 0.2, 2.35], [1.49, 3.27, 3.14], [8.2, 6.83, 4.39], [2.04, 6.71, 1.36], [0.03, 1.46, 1.82]], "H": [[7.45, 2.84, 1.4], [1.3, 1.97, 0.16], [2.2, 8.47, 8.74], [0.22, 0.92, 7.85], [8.38, 2.62, 0.1], [2.75, 4.68, 1.39], [7.85, 3.81, 6.99], [6.88, 1.99, 3.38], [5.07, 3.91, 6.91], [3.32, 7.22, 3.4], [6.04, 3.24, 1.96], [1.6, 8.04, 2.83], [3.48, 8.87, 3.18], [8.88, 8.04, 2.32], [3.23, 6.35, 6.44], [2.06, 0.82, 3.6], [3.49, 1.7, 4.2], [7.98, 5.24, 5.69], [2.4, 2.49, 3.16], [0.47, 4.25, 1.12], [8.3, 2.94, 3.1], [5.7, 1.45, 1.93], [7.07, 7.92, 0.8], [7.46, 0.55, 8.29], [1.99, 2.12, 1.55], [1.9, 6.86, 8.07], [1.42, 8.6, 4.6], [8.85, 8.04, 8.86], [8.45, 5.43, 7.41], [6.77, 0.03, 6.93], [4.75, 5.03, 8.56], [3.8, 5.09, 6.05], [8.26, 4.33, 3.69], [6.26, 4.89, 4.1], [7.51, 3.41, 4.9], [3.01, 5.89, 4.71], [8.07, 8.02, 4.76], [0.45, 2.49, 6.69], [3.57, 6.16, 0.04], [0.01, 8.51, 5.79], [3.84, 8.74, 4.61]], "N": [[2.58, 7.11, 6.48], [7.27, 2.98, 7.02], [1.42, 5.71, 2.35], [0.24, 2.37, 3.09], [5.38, 8.0, 2.17], [6.43, 7.97, 6.7], [7.2, 6.82, 3.24], [7.91, 2.11, 0.85], [5.64, 2.17, 5.15], [3.8, 4.8, 8.34], [3.4, 2.12, 5.12], [1.3, 2.77, 6.19], [4.98, 1.5, 2.68], [0.8, 6.74, 4.51], [7.45, 6.09, 5.51], [0.23, 7.87, 6.57], [5.63, 1.8, 8.56], [3.55, 6.84, 0.83], [1.37, 1.46, 1.05], [1.73, 3.74, 8.46], [6.5, 4.3, 0.05], [1.71, 8.02, 1.83], [7.89, 4.59, 2.78], [1.06, 5.25, 6.57], [8.13, 6.25, 1.11], [5.44, 5.4, 2.03], [5.81, 6.71, 8.86], [5.21, 6.83, 4.65], [6.22, 8.88, 4.28], [4.24, 8.84, 5.55], [1.43, 4.3, 4.28], [1.38, 6.3, 8.79], [4.29, 3.73, 3.39], [3.68, 0.47, 1.04], [4.32, 8.43, 7.83], [8.1, 1.27, 5.25], [2.26, 0.6, 6.83], [7.93, 6.2, 7.82], [3.77, 2.9, 1.04], [1.47, 0.72, 4.42]]}}, "density": {"method": "It's an input.", "g_per_cm3": 2.62}, "pressure": {"method": "The static pressure at that density, in r²SCAN+rVV10 by our DFT code.", "known_error": "It was within 1.5 GPa of VASP's in 19 films. It depends on the quench, and isn't a prediction of a deposited film's stress.", "caution": "Some of these results are doubtful; see the notes after them.", "gpa": 23.7, "notes_on_the_results": {"caution": ["At this density the quenched network is strongly compressed, so the values below aren't those of a film that is free of stress."]}}, "thermal_conductivity": {"method": "Calculated by the harmonic theory of Allen and Feldman, in r²SCAN+rVV10 without spin, by our plane-wave PAW DFT code. That relaxed the cell's atoms again at its volume, to 0.003 eV/Å, and found its force constants by perturbation theory, at 500 eV and the k-point (¼, ¼, ¼). They were interpolated to 4×4×4 wavevectors, with the long-ranged forces of the Born charges. A mode's diffusivity sums its couplings to the others by the heat flux, and we gave that sum's delta function a Gaussian's standard deviation of 2.5 meV, which is four spacings of the lower half of the modes. The modes have Bose–Einstein statistics, and the structure is frozen at every temperature. Anharmonicity, the long free paths of sound waves, any electrons' heat and a film's interfaces are left out.", "known_error": "It failed its check, and can read far too low. For 17 films of silicon nitride, silicon and carbon at room temperature, it gave a median 0.7 of the measured value, and 0.4 to 1.0 for eight in ten. It told them apart no better than one constant does. Hydrogenated silicon came out at a third of the measured value, and a bulk diamond-like carbon at under a tenth. Three carbon films read 0.8 to 1.5 at room temperature, and 0.4 to 0.9 at 100 K.", "cautions": ["Some of these results are doubtful; see the notes after them."], "at_300_k_w_per_m_k": 1.61, "along_x_y_and_z_at_300_k_w_per_m_k": [1.47, 1.7, 1.66], "by_temperature_w_per_m_k": {"100 K": 0.43, "150 K": 0.772, "200 K": 1.09, "250 K": 1.37, "300 K": 1.61, "400 K": 1.96, "500 K": 2.2, "600 K": 2.36}, "notes_on_the_results": {"cautions": ["In this cell, halving or doubling the Gaussian changes the value at 100 K by 30%."]}}, "dielectric_response": {"method": "Perturbation theory in r²SCAN+rVV10 by our DFT code, on a shifted 2×2×2 mesh, with the ions' part from the harmonic modes at Γ. One soft mode can dominate that part in a cell.", "known_error": "These weren't checked against measurements, and defect levels in a quenched cell's gap can inflate them. In 16 cells the electronic constant was a median 7% above that of a method in VASP, and the static one 11%.", "electronic_dielectric_constant": 4.79, "static_dielectric_constant": 7.82, "mean_born_charges_e": {"B": 1.57, "H": 0.1, "N": -1.94}}, "notes_on_the_results": {"remarks": ["3 of the 6 melts ended with crystallites or stacked layers, and are left out."]}, "run_times": ["r²SCAN+rVV10 relaxation, perturbation theory with a field and Allen–Feldman sums in our DFT code (128 atoms): 405 s on 16 vCPUs (AMD EPYC)."]}